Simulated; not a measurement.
{"formula": "Sr2CoO2Br2", "space_group": "I4/mmm", "property": "band gap", "method": {"name": "HSE06, without phonons or spin–orbit coupling", "program": "dft", "known_error": "In our tests on 44 magnetic insulators of 3d metals, HSE06 missed the measured gap, mostly an edge of absorption, by 0.7 eV on average, and was usually too wide."}, "notes": ["Whether the gap is direct is judged in the zone of the magnetic cell, which is twice as large as the crystal's primitive cell and folds its bands.", "Excitations within a partly filled d shell can absorb light far below this gap.", "The remaining notes are on the crystal's structure and ground state.", "r²SCAN+U+rVV10 can choose the wrong magnetic order, or give one to a crystal that really has none."], "caution": "The crystal's structure or ground state is in some doubt; see the notes after the results.", "structure": {"cell": {"a": 4.075, "c": 16.321}, "sites": [["Sr", "4e", 0, 0, 0.401], ["Co", "2a", 0, 0, 0], ["O", "4c", 0, 0.5, 0], ["Br", "4e", 0, 0, 0.1777]], "relaxed_in": "r²SCAN+U+rVV10 (U = 2.3 eV on Co)", "starting_structure": "a calculated one from the Materials Project"}, "values": {"band_gap_eV": 4.08, "gap_type": "indirect", "least_direct_gap_eV": 4.21, "sizes_of_the_largest_moments_within_atomic_spheres_μB": {"Co": 2.52}}, "ground_state": {"method": "r²SCAN+U+rVV10", "program": "dft", "energy_above_hull_meV_per_atom": 0, "band_gap_eV": 2.88, "magnetic_order": "antiferromagnetic"}, "notes_on_the_results": {"notes": ["The remaining notes are on the crystal's structure and ground state.", "The crystal's strongest bonds, judged by their lengths, formed layers before its relaxation, and now form a three-dimensional network."]}, "run_times": {"this_property": ["HSE06 single point with band energies (14 atoms, 36 k-points, bands at 4 k-points, spin-polarised): 29 s on 16 vCPUs (AMD EPYC)."]}}